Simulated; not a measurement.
{"formula": "BeO", "space_group": "P6_3mc", "property": "a dopant's or impurity's charge states, levels and formation energy", "of": {"defect": "V on Be's site"}, "series": ["Guests on Be's site in BeO (P6_3mc)", "V on Be's site in different crystals"], "results": {"r²SCAN": {"method": {"name": "r²SCAN supercell at one k-point, searched from several starting structures in PBEsol, corrected for its size, and set against HSE06's band edges, with the energies of the states that are stable or nearly so from a larger supercell of 224 atoms", "program": "VASP 6.6.1 for the supercells and the alignment of the band edges, and our DFT code for the host's permittivities, gap in HSE06 and competing phases, with our own scripts for the search, the relaxations and the size correction", "known_error": "As it's run here, against 45 measured levels of 3d metals on a site (19 in Si or Ge), this method was 0.21 eV off on average, or 17% of the gap (101% at worst), and mostly too high, where guessing mid-gap is 24% off. Any that it didn't find in the gap (8) count as at its edge. That missed our pass mark, since it often mistook the change from one guest to another. As it's run here, 30 levels of 3d metals were 0.19 eV from measured ones on average, or 22% of their mean depth, and mostly too high. Any that it didn't find in the gap (1) count as at its edge. The tests of the method as it's run here weren't blind: the calculation, and our rules for which values count, were refined after results on those cases had been seen, though nothing was fitted to them. With earlier builds and no larger supercell, a blind test passed our mark on 28 levels of Ti to Cu, nearly all in tetrahedral semiconductors, whose depths were 0.18 eV from measured ones on average (21% of the mean depth), though both in gaps of over 3.5 eV were 0.8 eV too high. Formation energies were checked only for 8 interstitial 3d metals in Si, and were 0.43 eV (16%) from measured ones on average, and mostly too low.", "formation_energies": "They are VASP's, all lowered by 0.20 eV, which is our DFT code's difference from it on single points at a charge of +1, each with its own elements. That is because VASP's PAW files here are lighter. At a charge of −2 the shifted energy still lies about 0.11 eV below our DFT code's."}, "values": {"host_band_gap_in_HSE06_eV": 9.56, "stable_charges": [3, 2, 1, 0, -1, -2, -3], "transition_levels": [{"charges": "+3/+2", "above_valence_band_eV": 1.09, "below_conduction_band_eV": 8.47}, {"charges": "+2/+1", "above_valence_band_eV": 2.29, "below_conduction_band_eV": 7.28}, {"charges": "+1/0", "above_valence_band_eV": 5.41, "below_conduction_band_eV": 4.16}, {"charges": "0/-1", "above_valence_band_eV": 7.54, "below_conduction_band_eV": 2.02}, {"charges": "-1/-2", "above_valence_band_eV": 8.75, "below_conduction_band_eV": 0.81}, {"charges": "-2/-3", "above_valence_band_eV": 9.34, "below_conduction_band_eV": 0.23}], "formation_energy_with_fermi_level_at_valence_band_top_eV": {"+3": -5.44, "+2": -4.34, "+1": -2.06, "0": 3.35, "-1": 10.89, "-2": 19.64, "-3": 28.98, "-4": 39.22}, "formation_energy_with_fermi_level_in_mid_gap_eV": 2.73, "growth_for_these_energies": {"favours_the_defect": "most", "chemical_potentials_from_elements_at_0_K_eV": {"V": -0.08, "Be": -1.49}, "in_equilibrium_with": ["solid V₇O₃ from the Materials Project", "solid V₄O₅ from our own calculations"]}, "unpaired_electrons": {"+3": 0, "+2": 1, "+1": 2, "0": 3, "-1": 4, "-2": 5, "-3": 4}, "capture_of_a_carrier": {"charge_before": 0, "captures": "hole", "zero_phonon_line_eV": 5.4, "relaxation_energy_eV": 1.2, "mean_phonon_energy_meV": 102, "huang_rhys_factor": 11.7, "classical_barrier_to_nonradiative_capture_eV": 3.71, "emission_peak_if_radiative_eV": 4.21, "emission_width_at_300_K_eV": 0.84}}, "bader_charges": {"method": "Bader's partition of r²SCAN's density in our DFT code, on VASP's structures and spins, in units of e. They are usually much smaller than formal charges.", "doubt": "For this defect, or for many in silicon, our DFT code warned of the partition, or left some electrons in basins without a nucleus. So all these charges may be far off.", "by_the_cell's_charge": {"+3": {"guest": 2.3, "atom_that_it_replaces": 1.76, "nearest_neighbours": [{"element": "O", "count": 4, "mean_charge": -1.28, "in_the_perfect_crystal": -1.76}]}, "+2": {"guest": 2.12, "atom_that_it_replaces": 1.76, "nearest_neighbours": [{"element": "O", "count": 4, "mean_charge": -1.45, "in_the_perfect_crystal": -1.76}]}, "+1": {"guest": 1.85, "atom_that_it_replaces": 1.76, "nearest_neighbours": [{"element": "O", "count": 4, "mean_charge": -1.58, "in_the_perfect_crystal": -1.76}]}, "0": {"guest": 1.45, "atom_that_it_replaces": 1.76, "nearest_neighbours": [{"element": "O", "count": 5, "mean_charge": -1.69, "in_the_perfect_crystal": -1.76}]}, "−1": {"guest": 0.97, "atom_that_it_replaces": 1.76, "nearest_neighbours": [{"element": "O", "count": 4, "mean_charge": -1.74, "in_the_perfect_crystal": -1.76}]}, "−2": {"guest": 0.47, "atom_that_it_replaces": 1.76, "nearest_neighbours": [{"element": "O", "count": 4, "mean_charge": -1.78, "in_the_perfect_crystal": -1.76}]}, "−3": {"guest": 0.47, "atom_that_it_replaces": 1.76, "nearest_neighbours": [{"element": "Be", "count": 2, "mean_charge": 1.67, "in_the_perfect_crystal": 1.76}, {"element": "O", "count": 4, "mean_charge": -1.77, "in_the_perfect_crystal": -1.76}]}}}, "second_code": {"method": "Our DFT code repeated the stable states in r²SCAN as single points on VASP's structures and spins, with its own PAW files and its own energies of the elements. It then searched each for a lower electronic state, with the spin free and the atoms held. The structures, the band edges, any change in a larger supercell and any hydrogen-like estimate are taken from the first calculation, so those aren't checked.", "levels_above_valence_band": {"(+3/+2)": {"VASP_eV": 1.09, "dft_eV": 1.1, "difference_as_percent_of_the_gap": 0.1}, "(+2/+1)": {"VASP_eV": 2.29, "dft_eV": 2.31, "difference_as_percent_of_the_gap": 0.3}, "(+1/0)": {"VASP_eV": 5.41, "dft_eV": 5.46, "difference_as_percent_of_the_gap": 0.5}, "(0/−1)": {"VASP_eV": 7.54, "dft_eV": 7.58, "difference_as_percent_of_the_gap": 0.4}, "(−1/−2)": {"VASP_eV": 8.75, "dft_eV": 8.77, "difference_as_percent_of_the_gap": 0.2}, "(−2/−3)": {"VASP_eV": 9.34, "dft_eV": 9.3, "difference_as_percent_of_the_gap": -0.4}}, "formation_energy_from_the_elements_in_mid_gap": {"VASP_eV": 4.34, "dft_eV": 4.14, "difference_as_percent": -4.7}, "search_by_charge": {"+3": "It found no state more than 0.05 eV lower.", "+2": "It found no state more than 0.05 eV lower.", "+1": "It found no state more than 0.05 eV lower.", "0": "It found no state more than 0.05 eV lower.", "−1": "It found no state more than 0.05 eV lower.", "−2": "It found no state more than 0.05 eV lower.", "−3": "It found no state more than 0.05 eV lower."}}, "g0w0": {"method": "Our DFT code ran G₀W₀ from r²SCAN, without spin–orbit coupling, on the host's own cell, with a k-mesh of 5×5×3, and on the defect's closed shells, with the supercell's 104 sites and one k-point. A closed shell's quasiparticle gives the level with the atoms held, and our own code corrects that for the cell's size, taking its charge as a point. VASP's energy of the relaxation that follows is added where an electron leaves, and subtracted where one arrives. A level that takes several electrons at once is the mean of its steps. These levels weren't converged in the cell's size or checked against measurements, and a d or f level can depend strongly on the functional from which G₀W₀ starts.", "host's_gap_eV": 11.27, "levels": {"(+3/+2)": {"r²SCAN's_level_as_percent_of_HSE06's_gap": 11, "doubt": "Our DFT code warned of this quasiparticle, or it mixes several of r²SCAN's orbitals.", "G₀W₀'s_level_above_its_valence_band_eV": 1.51, "as_percent_of_its_gap": 13, "steps": [{"from_charge": 3, "to_charge": 2, "G₀W₀'s_level_with_the_atoms_held_eV": 2.65, "r²SCAN's_relaxation_energy_eV": 1.19, "change_in_a_larger_supercell_eV": 0.05}]}}}}, "HSE06": {"method": {"name": "HSE06 supercell at one k-point, with the atoms relaxed from where r²SCAN left them after a search in PBEsol, and corrected for its size, with r²SCAN's changes of energy in a larger supercell of 224 atoms", "program": "Our DFT code, after the semilocal runs in VASP 6.6.1, with our own scripts for the search, the relaxations and the size correction", "known_error": "As it's run here, against 45 measured levels of 3d metals on a site (19 in Si or Ge), this method was 0.18 eV off on average, or 16% of the gap (101% at worst), where guessing mid-gap is 24% off. Any that it didn't find in the gap (7) count as at its edge. That missed our pass mark, since it often mistook the change from one guest to another. As it's run here, 30 levels of 3d metals were 0.18 eV from measured ones on average, or 21% of their mean depth. Any that it didn't find in the gap (5) count as at its edge. The tests of the method as it's run here weren't blind: the calculation, and our rules for which values count, were refined after results on those cases had been seen, though nothing was fitted to them."}, "values": {"host_band_gap_eV": 9.56, "stable_charges": [3, 2, 1, 0, -1, -2, -3], "transition_levels": [{"charges": "+3/+2", "above_valence_band_eV": 0.52, "below_conduction_band_eV": 9.04}, {"charges": "+2/+1", "above_valence_band_eV": 1.92, "below_conduction_band_eV": 7.65}, {"charges": "+1/0", "above_valence_band_eV": 5.23, "below_conduction_band_eV": 4.33}, {"charges": "0/-1", "above_valence_band_eV": 7.44, "below_conduction_band_eV": 2.13}, {"charges": "-1/-2", "above_valence_band_eV": 8.87, "below_conduction_band_eV": 0.69}, {"charges": "-2/-3", "above_valence_band_eV": 9.15, "below_conduction_band_eV": 0.41}], "capture_of_a_carrier": {"charge_before": 0, "captures": "hole", "zero_phonon_line_eV": 5.23, "relaxation_energy_eV": 1.21, "mean_phonon_energy_meV": 103, "huang_rhys_factor": 11.8, "classical_barrier_to_nonradiative_capture_eV": 3.33, "emission_peak_if_radiative_eV": 4.02, "emission_width_at_300_K_eV": 0.85}}}, "DD-RSH-CAM": {"method": {"name": "DD-RSH-CAM supercell at one k-point, with the atoms relaxed from where r²SCAN left them after a search in PBEsol, and corrected for its size, with r²SCAN's changes of energy in a larger supercell of 224 atoms", "program": "Our DFT code, after the semilocal runs in VASP 6.6.1, with our own scripts for the search, the relaxations and the size correction", "known_error": "As it's run here, against 42 measured levels of 3d metals on a site (19 in Si or Ge), this method was 0.23 eV off on average, or 19% of the gap (89% at worst), where guessing mid-gap is 24% off. Any that it didn't find in the gap (7) count as at its edge. That missed our pass mark, since it often mistook the change from one guest to another. It gave no value for 3 more. As it's run here, 27 levels of 3d metals were 0.44 eV from measured ones on average, or 51% of their mean depth. We count that as a miss. Any that it didn't find in the gap (7) count as at its edge. It gave no value for 3 more, which may be the harder ones. The tests of the method as it's run here weren't blind: the calculation, and our rules for which values count, were refined after results on those cases had been seen, though nothing was fitted to them."}, "values": {"host_band_gap_eV": 11.66, "stable_charges": [3, 2, 1, 0, -1, -2, -3, -4], "transition_levels": [{"charges": "+3/+2", "above_valence_band_eV": 1.18, "below_conduction_band_eV": 10.48}, {"charges": "+2/+1", "above_valence_band_eV": 2.63, "below_conduction_band_eV": 9.04}, {"charges": "+1/0", "above_valence_band_eV": 6.49, "below_conduction_band_eV": 5.17}, {"charges": "0/-1", "above_valence_band_eV": 9.26, "below_conduction_band_eV": 2.4}, {"charges": "-1/-2", "above_valence_band_eV": 10.56, "below_conduction_band_eV": 1.11}, {"charges": "-2/-3", "above_valence_band_eV": 10.75, "below_conduction_band_eV": 0.91}, {"charges": "-3/-4", "above_valence_band_eV": 11.64, "below_conduction_band_eV": 0.03}], "capture_of_a_carrier": {"charge_before": 0, "captures": "hole", "zero_phonon_line_eV": 6.49, "relaxation_energy_eV": 1.37, "mean_phonon_energy_meV": 103, "huang_rhys_factor": 13.3, "classical_barrier_to_nonradiative_capture_eV": 4.78, "emission_peak_if_radiative_eV": 5.12, "emission_width_at_300_K_eV": 0.9}}}}, "agreement": "The functionals r²SCAN, HSE06 and DD-RSH-CAM agree that this defect can turn positive (a donor level) or negative (an acceptor level), but not on its charges: in r²SCAN and HSE06 it is stable at a charge of +3, +2, +1, 0, −1, −2 and −3; in DD-RSH-CAM at +3, +2, +1, 0, −1, −2, −3 and −4. A level counts here however deep it is, and needn't dope the crystal. Of the levels that can be compared, (+3/+2) differs most: r²SCAN, HSE06 and DD-RSH-CAM put it 11%, 5% and 10% of the way up their gaps, and differ by 6% of the gap. These results aren't independent: the hybrids start from r²SCAN's structures and spins, or from each other's, and try no other charge, and r²SCAN takes HSE06's band edges.", "formation_energy_from_the_elements_in_mid_gap": {"about": "The guest comes from its element at 0 K, and any atom that it replaces returns to its own, so no compound limits their chemical potentials. The Fermi level is in the middle of HSE06's gap, and each method has its own lowest charge there. The elements have r²SCAN's structures and magnetic orders in each method, but for weak moments and moves worth under 0.05 eV, and any change that r²SCAN found in a larger supercell is added in each. Unless it's noted otherwise, the r²SCAN and rev-vdW-DF2 values are VASP's, shifted by our DFT code's difference from it on single points in r²SCAN. The HSE06 value comes from the same code and supercells as its levels, with no dispersion forces. The rev-vdW-DF2 value comes from single points in VASP on r²SCAN's structures and spins, at each charge within 0.5 eV of the lowest in r²SCAN. HSE06's and rev-vdW-DF2's formation energies haven't been checked against measurements. HSE06's value rests on elemental V, and a hybrid is poorly suited to a metal with partly filled d bands. The shift of VASP's values is 0.20 eV downwards.", "r²SCAN": {"program": "VASP, shifted towards our DFT code", "charge": 1, "energy_eV": 4.14}, "HSE06": {"program": "our DFT code", "charge": 1, "energy_eV": 3.39, "by_charge_with_fermi_level_at_valence_band_top_eV": {"+3": -3.83, "+2": -3.31, "+1": -1.39, "0": 3.84, "−1": 11.28, "−2": 20.15, "−3": 29.31}}, "rev-vdW-DF2": {"program": "VASP, shifted towards our DFT code", "charge": 1, "energy_eV": 4.92}, "agreement": {"on_the_sign": "they agree", "spread_eV": 1.53, "spread_as_percent_of_the_mean_size": 37}}, "explaining_quantities": {"about": "These are for the first supercell, and the charges that came out stable, except those whose energy is only an estimate. Each functional relaxes from the last one's structure, and stops once it's predicted to gain under 8 meV more (16 in r²SCAN, after its first step), so distances may be a few hundredths of an Å off its own minimum, or still the last one's. One k-point can split bonds that should be equal, by as much as 6% for a soft centre in a narrow gap, and so a splitting of that size doesn't show a real distortion. A guest's move off its site may be false too. Orbitals are Kohn–Sham ones at the supercell's one k-point, which misses the band edges, and count from that functional's own valence-band top with no correction for the cell's charge, so they aren't transition levels. The nearest atoms needn't all be bonded.", "host_band_edges_on_r²SCAN's_structure_with_the_mean_potentials_aligned": {"r²SCAN": {"valence_band_top_eV": 0.0, "conduction_band_bottom_eV": 8.57}, "HSE06": {"valence_band_top_eV": -0.89, "conduction_band_bottom_eV": 8.67}}, "host_static_permittivity_in_r²SCAN_principal_values": [6.7, 6.7, 7.5], "r²SCAN": {"moments_and_shares": "within VASP's atomic spheres", "nearest_atoms_of_the_replaced_atom_Å": {"O": [1.64, 1.64, 1.64, 1.65]}, "by_charge": {"+3": {"nearest_atoms_Å": {"O": [1.72, 1.72, 1.73, 1.73]}, "guest_off_its_site_Å": 0.12, "largest_move_of_a_host_atom_Å": 0.2, "the_cell's_moment_μB": 0, "highest_filled_orbital": {"eV": -0.36, "percent_on_the_guest": 0}, "lowest_empty_orbital": {"eV": 1.66, "percent_on_the_guest": 78}}, "+2": {"no_atom_moved_in_this_functional": true, "nearest_atoms_Å": {"O": [1.75, 1.79, 1.79, 1.85]}, "guest_off_its_site_Å": 0.21, "largest_move_of_a_host_atom_Å": 0.21, "the_cell's_moment_μB": 1, "moment_on_the_guest_μB": 0.95, "highest_filled_orbital": {"eV": 1.27, "percent_on_the_guest": 79}, "lowest_empty_orbital": {"eV": 2.07, "percent_on_the_guest": 82}}, "+1": {"no_atom_moved_in_this_functional": true, "nearest_atoms_Å": {"O": [1.84, 1.84, 1.84, 1.93]}, "guest_off_its_site_Å": 0.2, "largest_move_of_a_host_atom_Å": 0.26, "the_cell's_moment_μB": 2, "moment_on_the_guest_μB": 1.81, "highest_filled_orbital": {"eV": 2.42, "percent_on_the_guest": 85}, "lowest_empty_orbital": {"eV": 4.81, "percent_on_the_guest": 81}}, "0": {"nearest_atoms_Å": {"O": [1.93, 1.94, 1.95, 2.02, 2.33]}, "guest_off_its_site_Å": 0.25, "largest_move_of_a_host_atom_Å": 0.4, "the_cell's_moment_μB": 3, "moment_on_the_guest_μB": 2.53, "highest_filled_orbital": {"eV": 5.01, "percent_on_the_guest": 84}, "lowest_empty_orbital": {"eV": 6.42, "percent_on_the_guest": 84}}, "-1": {"nearest_atoms_Å": {"O": [1.99, 2.01, 2.02, 2.04, 2.43]}, "guest_off_its_site_Å": 0.17, "largest_move_of_a_host_atom_Å": 0.43, "the_cell's_moment_μB": 4, "moment_on_the_guest_μB": 3.03, "highest_filled_orbital": {"eV": 6.52, "percent_on_the_guest": 84}, "lowest_empty_orbital": {"eV": 7.9, "percent_on_the_guest": 81}}, "-2": {"nearest_atoms_Å": {"O": [1.98, 2.06, 2.07, 2.07]}, "guest_off_its_site_Å": 0.16, "largest_move_of_a_host_atom_Å": 0.48, "the_cell's_moment_μB": 5, "moment_on_the_guest_μB": 3.23, "highest_filled_orbital": {"eV": 6.55, "percent_on_the_guest": 76}, "lowest_empty_orbital": {"eV": 8.84, "percent_on_the_guest": 37}}, "-3": {"nearest_atoms_Å": {"O": [1.98, 2.05, 2.08, 2.1], "Be": [2.26, 2.27]}, "guest_off_its_site_Å": 0.18, "largest_move_of_a_host_atom_Å": 0.51, "the_cell's_moment_μB": 4, "moment_on_the_guest_μB": 2.8, "highest_filled_orbital": {"eV": 6.57, "percent_on_the_guest": 78}, "lowest_empty_orbital": {"eV": 8.89, "percent_on_the_guest": 61}}}}, "HSE06": {"moments_and_shares": "Hirshfeld's and Voronoi's, in our DFT code", "nearest_atoms_of_the_replaced_atom_Å": {"O": [1.64, 1.64, 1.64, 1.65]}, "by_charge": {"+3": {"nearest_atoms_Å": {"O": [1.7, 1.7, 1.7, 1.7]}, "guest_off_its_site_Å": 0.09, "largest_move_of_a_host_atom_Å": 0.21, "the_cell's_moment_μB": 0, "highest_filled_orbital": {"eV": -0.37, "percent_on_the_guest": 0}, "lowest_empty_orbital": {"eV": 3.19, "percent_on_the_guest": 70}}, "+2": {"nearest_atoms_Å": {"O": [1.74, 1.77, 1.78, 1.83]}, "guest_off_its_site_Å": 0.2, "largest_move_of_a_host_atom_Å": 0.19, "the_cell's_moment_μB": 1, "moment_on_the_guest_μB": 0.9, "highest_filled_orbital": {"eV": 0.57, "percent_on_the_guest": 63}, "lowest_empty_orbital": {"eV": 3.74, "percent_on_the_guest": 75}}, "+1": {"nearest_atoms_Å": {"O": [1.84, 1.84, 1.84, 1.92]}, "guest_off_its_site_Å": 0.17, "largest_move_of_a_host_atom_Å": 0.25, "the_cell's_moment_μB": 2, "moment_on_the_guest_μB": 1.74, "highest_filled_orbital": {"eV": 1.75, "percent_on_the_guest": 75}, "lowest_empty_orbital": {"eV": 6.37, "percent_on_the_guest": 68}}, "0": {"nearest_atoms_Å": {"O": [1.93, 1.93, 1.94, 2.01, 2.35]}, "guest_off_its_site_Å": 0.23, "largest_move_of_a_host_atom_Å": 0.39, "the_cell's_moment_μB": 3, "moment_on_the_guest_μB": 2.48, "highest_filled_orbital": {"eV": 4.83, "percent_on_the_guest": 72}, "lowest_empty_orbital": {"eV": 8.0, "percent_on_the_guest": 66}}, "-1": {"no_atom_moved_in_this_functional": true, "nearest_atoms_Å": {"O": [1.99, 2.01, 2.02, 2.04, 2.43]}, "guest_off_its_site_Å": 0.17, "largest_move_of_a_host_atom_Å": 0.43, "the_cell's_moment_μB": 4, "moment_on_the_guest_μB": 3.03, "highest_filled_orbital": {"eV": 6.57, "percent_on_the_guest": 67}, "lowest_empty_orbital": {"eV": 9.53, "percent_on_the_guest": 46}}, "-2": {"nearest_atoms_Å": {"O": [1.97, 2.04, 2.07, 2.07]}, "guest_off_its_site_Å": 0.16, "largest_move_of_a_host_atom_Å": 0.47, "the_cell's_moment_μB": 5, "moment_on_the_guest_μB": 3.31, "highest_filled_orbital": {"eV": 7.03, "percent_on_the_guest": 54}, "lowest_empty_orbital": {"eV": 10.0, "percent_on_the_guest": 14}}, "-3": {"nearest_atoms_Å": {"O": [1.97, 2.06, 2.08, 2.11], "Be": [2.25, 2.26]}, "guest_off_its_site_Å": 0.19, "largest_move_of_a_host_atom_Å": 0.51, "the_cell's_moment_μB": 4, "moment_on_the_guest_μB": 2.84, "highest_filled_orbital": {"eV": 6.78, "percent_on_the_guest": 60}, "lowest_empty_orbital": {"eV": 10.07, "percent_on_the_guest": 15}}}}, "DD-RSH-CAM": {"moments_and_shares": "Hirshfeld's and Voronoi's, in our DFT code", "nearest_atoms_of_the_replaced_atom_Å": {"O": [1.64, 1.64, 1.64, 1.65]}, "by_charge": {"+3": {"nearest_atoms_Å": {"O": [1.68, 1.68, 1.68, 1.68]}, "guest_off_its_site_Å": 0.07, "largest_move_of_a_host_atom_Å": 0.22, "the_cell's_moment_μB": 0, "highest_filled_orbital": {"eV": -0.41, "percent_on_the_guest": 0}, "lowest_empty_orbital": {"eV": 5.84, "percent_on_the_guest": 71}}, "+2": {"nearest_atoms_Å": {"O": [1.73, 1.76, 1.76, 1.83]}, "guest_off_its_site_Å": 0.21, "largest_move_of_a_host_atom_Å": 0.18, "the_cell's_moment_μB": 1, "moment_on_the_guest_μB": 0.92, "highest_filled_orbital": {"eV": -0.32, "percent_on_the_guest": 14}, "lowest_empty_orbital": {"eV": 6.4, "percent_on_the_guest": 75}}, "+1": {"nearest_atoms_Å": {"O": [1.84, 1.84, 1.84, 1.92]}, "guest_off_its_site_Å": 0.16, "largest_move_of_a_host_atom_Å": 0.25, "the_cell's_moment_μB": 2, "moment_on_the_guest_μB": 1.78, "highest_filled_orbital": {"eV": 0.58, "percent_on_the_guest": 64}, "lowest_empty_orbital": {"eV": 9.11, "percent_on_the_guest": 66}}, "0": {"nearest_atoms_Å": {"O": [1.93, 1.94, 1.96, 2.01, 2.36]}, "guest_off_its_site_Å": 0.21, "largest_move_of_a_host_atom_Å": 0.39, "the_cell's_moment_μB": 3, "moment_on_the_guest_μB": 2.55, "highest_filled_orbital": {"eV": 4.39, "percent_on_the_guest": 72}, "lowest_empty_orbital": {"eV": 10.97, "percent_on_the_guest": 58}}, "-1": {"nearest_atoms_Å": {"O": [2.0, 2.02, 2.02, 2.04, 2.48]}, "guest_off_its_site_Å": 0.13, "largest_move_of_a_host_atom_Å": 0.42, "the_cell's_moment_μB": 4, "moment_on_the_guest_μB": 3.12, "highest_filled_orbital": {"eV": 7.04, "percent_on_the_guest": 69}, "lowest_empty_orbital": {"eV": 11.95, "percent_on_the_guest": 12}}, "-2": {"nearest_atoms_Å": {"O": [1.99, 2.01, 2.08, 2.09], "Be": [2.42, 2.45, 2.45]}, "guest_off_its_site_Å": 0.22, "largest_move_of_a_host_atom_Å": 0.5, "the_cell's_moment_μB": 5, "moment_on_the_guest_μB": 3.33, "highest_filled_orbital": {"eV": 7.39, "percent_on_the_guest": 35}, "lowest_empty_orbital": {"eV": 12.16, "percent_on_the_guest": 8}}, "-3": {"nearest_atoms_Å": {"O": [1.99, 2.05, 2.05, 2.11], "Be": [2.23, 2.27, 2.37]}, "guest_off_its_site_Å": 0.19, "largest_move_of_a_host_atom_Å": 0.55, "the_cell's_moment_μB": 4, "moment_on_the_guest_μB": 2.92, "highest_filled_orbital": {"eV": 7.38, "percent_on_the_guest": 48}, "lowest_empty_orbital": {"eV": 12.3, "percent_on_the_guest": 7}}, "-4": {"nearest_atoms_Å": {"O": [2.03, 2.03, 2.07, 2.13], "Be": [2.18, 2.19, 2.25, 2.26]}, "guest_off_its_site_Å": 0.1, "largest_move_of_a_host_atom_Å": 0.58, "the_cell's_moment_μB": 3, "moment_on_the_guest_μB": 2.45, "highest_filled_orbital": {"eV": 7.76, "percent_on_the_guest": 23}, "lowest_empty_orbital": {"eV": 12.23, "percent_on_the_guest": 18}}}}}, "structure": {"host": {"relaxed_in": "r²SCAN", "relaxed_by": "our DFT code", "cell": {"a": 2.691, "c": 4.371}, "sites": [["Be", "2b", "1/3", "2/3", 0], ["O", "2b", "1/3", "2/3", 0.3777]], "starting_structure": "a measured one from the Crystallography Open Database"}, "defect_in_r²SCAN": {"supercell_vectors_Å": [[6.727, 6.991, 0.0], [-2.691, 9.321, 0.0], [4.036, 2.33, 8.741]], "the_16_nearest_atoms_from_the_guest_by_charge_Å": {"+3": [["O", 0.0, 1.66, -0.44], ["O", 1.44, -0.83, -0.44], ["O", -1.45, -0.83, -0.44], ["O", -0.01, 0.0, 1.73], ["O", -0.01, 0.0, -2.51], ["Be", 1.4, -0.81, -2.25], ["Be", 0.0, 1.61, -2.26], ["Be", -1.41, -0.81, -2.25], ["Be", 1.47, 2.43, 0.16], ["Be", 2.84, 0.05, 0.16], ["Be", -1.47, 2.44, 0.16], ["Be", 1.37, -2.5, 0.16], ["Be", -2.85, 0.06, 0.16], ["Be", -1.39, -2.49, 0.16], ["Be", -0.01, 1.7, 2.37], ["Be", 1.47, -0.86, 2.37]], "+2": [["O", -1.49, -0.86, -0.34], ["O", 0.07, 1.75, -0.37], ["O", 1.55, -0.82, -0.37], ["O", 0.04, 0.02, 1.85], ["O", 0.04, 0.02, -2.35], ["Be", -1.38, -0.8, -2.11], ["Be", 0.05, 1.66, -2.08], ["Be", 1.47, -0.8, -2.07], ["Be", -2.79, 0.05, 0.25], ["Be", -1.35, -2.45, 0.25], ["Be", -1.37, 2.44, 0.24], ["Be", 1.42, -2.42, 0.24], ["Be", 1.48, 2.43, 0.25], ["Be", 2.85, 0.04, 0.25], ["Be", -1.37, -0.79, 2.43], ["Be", 0.04, 1.63, 2.42]], "+1": [["O", 0.0, 1.8, -0.39], ["O", 1.56, -0.9, -0.39], ["O", -1.56, -0.9, -0.39], ["O", 0.0, 0.0, 1.93], ["O", 0.0, 0.0, -2.37], ["Be", 0.0, 1.65, -2.05], ["Be", 1.43, -0.83, -2.05], ["Be", -1.43, -0.82, -2.04], ["Be", 1.4, 2.41, 0.22], ["Be", 1.39, -2.42, 0.22], ["Be", -2.79, 0.01, 0.22], ["Be", 2.79, -0.01, 0.22], ["Be", -1.39, 2.42, 0.22], ["Be", -1.41, -2.41, 0.22], ["Be", 1.37, -0.79, 2.42], ["Be", 0.0, 1.58, 2.42]], "0": [["O", -1.61, -0.98, -0.39], ["O", 0.1, 1.9, -0.38], ["O", 1.69, -0.91, -0.37], ["O", 0.06, 0.0, 2.02], ["O", 0.05, 0.0, -2.33], ["Be", -1.39, -0.84, -1.99], ["Be", 0.08, 1.67, -1.97], ["Be", 1.51, -0.82, -1.97], ["Be", -2.72, -0.02, 0.24], ["Be", -1.28, 2.43, 0.24], ["Be", -1.36, -2.41, 0.25], ["Be", 1.46, -2.37, 0.24], ["Be", 1.46, 2.4, 0.24], ["Be", 2.83, -0.01, 0.24], ["Be", -1.28, -0.78, 2.45], ["Be", 0.07, 1.56, 2.44]], "-1": [["O", 1.68, -0.95, -0.49], ["O", -1.71, -0.93, -0.48], ["O", -0.02, 1.96, -0.48], ["O", -0.02, 0.03, 2.04], ["O", -0.02, 0.02, -2.43], ["Be", 1.42, -0.81, -2.03], ["Be", -1.46, -0.8, -2.03], ["Be", -0.02, 1.68, -2.02], ["Be", 1.34, -2.33, 0.16], ["Be", -1.4, -2.32, 0.16], ["Be", 2.72, 0.01, 0.16], ["Be", 1.34, 2.39, 0.16], ["Be", -2.76, 0.02, 0.16], ["Be", -1.37, 2.41, 0.16], ["Be", 1.32, -0.75, 2.38], ["Be", -1.36, -0.75, 2.38]], "-2": [["O", -0.06, 0.02, 1.98], ["O", 1.6, -0.93, -0.91], ["O", -0.04, 1.87, -0.87], ["O", -1.65, -0.91, -0.87], ["Be", 1.31, -0.77, 2.05], ["Be", 2.6, 0.02, -0.15], ["Be", 1.27, -2.28, -0.16], ["Be", -0.04, 1.58, 2.08], ["Be", -1.4, -0.77, 2.09], ["Be", 1.3, 2.29, -0.16], ["Be", -1.35, -2.28, -0.16], ["Be", -1.36, 2.31, -0.16], ["Be", -2.69, 0.02, -0.16], ["O", -0.03, 0.01, -2.88], ["Be", -0.03, 1.62, -2.39], ["Be", 1.36, -0.8, -2.41]], "-3": [["O", -0.09, 0.0, 1.98], ["O", -1.62, -0.9, -0.88], ["O", 1.59, -0.96, -0.95], ["O", -0.06, 1.89, -0.91], ["Be", 2.25, 0.17, -0.03], ["Be", 1.27, 1.88, -0.02], ["Be", 1.32, -0.73, 1.98], ["Be", 0.0, 1.57, 2.03], ["Be", 1.31, -2.28, -0.19], ["Be", -1.41, -0.78, 2.1], ["Be", -1.35, -2.28, -0.18], ["Be", -2.69, 0.02, -0.19], ["Be", -1.34, 2.34, -0.19], ["Be", -1.4, -0.78, -2.4], ["O", -0.01, 0.02, -2.9], ["Be", -0.01, 1.63, -2.41]]}}}, "notes": {"on all the methods": ["Charges from +3 to −5 were calculated, in a supercell of 104 atoms whose images lie 9.7 Å apart. There, at one mean-value k-point, away from Γ, VASP relaxed 108 defect structures with PBEsol, and then, with r²SCAN, the best at each charge that the defect held. A relaxation stops, often at its first step in the second functional, once it is predicted to gain under 4 meV more in the first or 8 meV in the second (16 after its first step), and that gain is counted. One that runs out of steps may have up to 50 meV left. The size correction (after Kumagai and Oba) uses a static permittivity of 6.7 to 7.5 by axis. Of the structures in PBEsol, 44 began from random distortions, at charges of +3, +2, +1, 0, −1, −2 and −3. Where PBEsol left other forms near the best there, the lowest few were relaxed in r²SCAN too. Last, ten in PBEsol began from the best structure of a nearby charge. That stage found no clearly lower state that is counted.", "Only the nearest neighbours are listed, so longer bonds may be left out.", "Every value leaves out spin–orbit coupling, which in r²SCAN hardly changes the host's gap.", "The host was relaxed with its symmetry kept. On a coarser k-mesh that both codes took, VASP's gap with the supercell's PAW files differs from our DFT code's in HSE06 by +0.000 eV (+0.0%), and in DD-RSH-CAM by −0.006 eV (−0.1%).", "DD-RSH-CAM's share of exact exchange comes from the electronic permittivity in r²SCAN, and wasn't made self-consistent. Fitted to the screening in the random-phase approximation on r²SCAN's bands, its inverse range is 1.55 Å⁻¹.", "The search can still miss a lower structure. In 91 settled defects of a random sample, twelve further random starting structures at each charge that they held lowered the least energy at some Fermi level by over 0.1 eV in 11, in r²SCAN's first supercell. The median of those falls was 0.4 eV (17% of the gap), and the largest 1.9 eV. Counting unstable charges too, 27 of 424 states fell by over 0.1 eV. This record's values include no such further random structures.", "To scale any error here, 0.1 eV is 1% of this crystal's gap in HSE06. The tests and other runs of ours that the methods' notes cite mostly used earlier builds of the programs."], "on r²SCAN": ["Aligned by the mean electrostatic potential, HSE06's valence-band top lies 0.89 eV below r²SCAN's, and its conduction-band bottom 0.10 eV above r²SCAN's, whose gap is 8.57 eV with the supercell's settings. Unless it is said below, a deep level stays put while those edges move, so its depth changes by that edge's shift.", "With r²SCAN, VASP also relaxed the states that are stable or nearly so in a larger supercell, of 224 atoms whose images lie 12.5 Å apart, and corrected them likewise. That changed their energies by −0.18 eV at +3, −0.13 eV at +2, −0.07 eV at +1, −0.08 eV at 0, −0.18 eV at −1, −0.23 eV at −2 and −0.54 eV at −3. The results include those changes, while the structures and the relaxation that follows a capture are the first cell's. Any other charge takes the change of the nearest one that was repeated. Counting from the valence-band top, the first cell alone gave (+3/+2) at 1.04 eV; (+2/+1) at 2.23 eV; (+1/0) at 5.41 eV; (0/−1) at 7.64 eV; (−1/−2) at 8.81 eV. A still larger cell might move (−2/−3) by up to as much again, either way.", "At a charge of +3, it has 4 O at 1.73 Å, where Be had 4 O at 1.64 Å. At a charge of +2, with one unpaired electron and 93% of the atoms' spin on one V, it has 4 O at 1.75 to 1.85 Å, where Be had 4 O at 1.64 Å. At a charge of +1, with two unpaired electrons and 96% of the atoms' spin on one V, it has 4 O at 1.84 to 1.93 Å, where Be had 4 O at 1.64 Å. At a charge of 0, with three unpaired electrons and 95% of the atoms' spin on one V, it has 5 O at 1.93 to 2.33 Å, where Be had 4 O at 1.64 Å. At a charge of −1, with four unpaired electrons and 92% of the atoms' spin on one V, it has 4 O at 1.99 to 2.04 Å, where Be had 4 O at 1.64 Å.", "At a charge of 0 the defect can capture a hole from the valence-band top, which frees 5.40 eV. The atoms then move, by 1.1 amu^½ Å in mass-weighted distance, and give 1.20 eV to phonons, so the emission peaks at 4.21 eV. Of that relaxation, 0.42 eV is the correction for the cell's size, mostly for the ions' polarisation beyond it. The motion and its forces are only those within the cell. By the forces that set off that motion, the phonons' mean energy is 102 meV, and so the Huang–Rhys factor is 12. That makes the band 0.82 eV wide at half its height in the cold, and 0.84 eV at 300 K. The two states' parabolas cross 3.7 eV up, which is the classical barrier to capture without light. Any error in HSE06's gap passes into these energies. Stiff modes rule the phonons' mean energy, so the Huang–Rhys factor is a lower bound. This isn't the light of a transition within V's own d or f shells, which wasn't calculated. The hole is taken from its band's edge, though by this method it first traps itself in this crystal, by 0.62 eV, which would lower the zero-phonon line by as much. In our tests of an earlier version of this method in GaN, emission peaks were 0.15 to 0.9 eV too low, or 4 to 26% of its gap.", "Where V has a partly filled d or f shell, its levels are less sure, since r²SCAN misplaces such a shell. That near the conduction-band bottom, and at so high a charge, (−2/−3) may not lie in the gap at all, given the error of the correction for the cell's size.", "With the Fermi level at the valence-band top, the formation energy is 49.67 eV at a charge of −5. By these runs that charge is never stable, and in a larger cell the defect may not keep it.", "O₂ is taken as no richer than at 1000 K and 1 bar, and all else is at 0 K. With the Fermi level less than 2.17 eV above the valence-band top its energy is below zero, so it would form until it had pushed the Fermi level back.", "The size correction reaches 4.5 eV in the first supercell, so the energy at a charge of +3, −3 and −4 is less sure. Its structure at a charge of −2 and −3 isn't described here, and may differ by bonds that are broken or made. HSE06 often makes so wide a gap too narrow, by a few tenths of an eV or, in the widest, by over 2 eV, so levels may lie further from one edge or both than is given, and one just inside the true gap may be missed. The edges' error also passes into the formation energies of charged states, and of those with a shallow or localised carrier.", "The chemical potentials rest on energies at 0 K in r²SCAN, by our DFT code, of the elements, the host and any competing phases, each relaxed within its symmetry and searched for lower magnetic states in small cells. Those phases were picked from lists of known and predicted crystals by earlier calculations and learned potentials' estimates, so one may have been missed. Unmeasured cells that seem to be only the host with a little of the guest weren't counted.", "The potentials depend on a compound of which our lists have no measured structure. If it isn't really so stable, the defect would usually cost less."], "on HSE06": ["Our DFT code then relaxed the perfect cell and nine of the defect's structures in HSE06, on the same lattice. The perfect cell's atoms hardly moved. The valence-band top and the gap of 9.56 eV are HSE06's by our DFT code for the crystal's own cell, whose atoms were relaxed likewise, but on a k-mesh and with its symmetry kept. That hardly changed the gap.", "At each structure's end our DFT code searched for a lower electronic state, with the net spin free. The atoms were held in that search, so it can miss a state that is lower only once they have moved. For the states that count it found none more than 0.03 eV lower.", "With r²SCAN, VASP also relaxed the states that are stable or nearly so in a larger supercell, of 224 atoms whose images lie 12.5 Å apart, and corrected them likewise. That changed their energies by −0.18 eV at +3, −0.13 eV at +2, −0.07 eV at +1, −0.08 eV at 0, −0.18 eV at −1, −0.23 eV at −2 and −0.54 eV at −3. HSE06 wasn't run in that cell, and its energies at those charges are given the same changes. A still larger cell might move a level by up to as much again, either way. Any other charge takes the change of the nearest one that was repeated.", "As the Fermi level rises through the gap, the defect's charge goes from +3 to +2, then +1, then 0, then −1, then −2, then −3. (+3/+2) lies 0.52 eV above the valence-band top and 9.04 eV below the conduction-band bottom. (+2/+1) lies 1.92 eV above the valence-band top and 7.65 eV below the conduction-band bottom. (+1/0) lies 5.23 eV above the valence-band top and 4.33 eV below the conduction-band bottom. (0/−1) lies 7.44 eV above the valence-band top and 2.13 eV below the conduction-band bottom. (−1/−2) lies 8.87 eV above the valence-band top and 0.69 eV below the conduction-band bottom. (−2/−3) lies 9.15 eV above the valence-band top and 0.41 eV below the conduction-band bottom.", "Counting from the valence-band top, the study from r²SCAN's energies, in the same gap, has (+3/+2) at 1.09 eV; (+2/+1) at 2.29 eV; (+1/0) at 5.40 eV; (0/−1) at 7.54 eV; (−1/−2) at 8.75 eV; (−2/−3) at 9.34 eV.", "At a charge of +3, it has 4 O at 1.70 Å, where Be had 4 O at 1.64 Å. At a charge of +2, with one unpaired electron and 89% of the atoms' spin on one V, it has 4 O at 1.74 to 1.83 Å, where Be had 4 O at 1.64 Å. At a charge of +1, with two unpaired electrons and 87% of the atoms' spin on one V, it has 4 O at 1.84 to 1.92 Å, where Be had 4 O at 1.64 Å. At a charge of 0, with three unpaired electrons and 83% of the atoms' spin on one V, it has 5 O at 1.93 to 2.35 Å, where Be had 4 O at 1.64 Å. At a charge of −1, with four unpaired electrons and 76% of the atoms' spin on one V, it has 4 O at 1.99 to 2.04 Å, where Be had 4 O at 1.64 Å.", "The defect's own relaxation in HSE06 gained 0.06 eV at +3, 0.02 eV at +2, 0.01 eV at +1, 0.00 eV at 0, 0.00 eV at −1, 0.01 eV at −2, 0.02 eV at −3, 0.02 eV at −4 and 0.02 eV at −5.", "At a charge of 0 the defect can capture a hole from the valence-band top, which frees 5.23 eV. The atoms then move, by 1.1 amu^½ Å in mass-weighted distance, and give 1.21 eV to phonons, so the emission peaks at 4.02 eV. Of that relaxation, 0.43 eV is the correction for the cell's size, mostly for the ions' polarisation beyond it. The motion and its forces are only those within the cell. By the forces that set off that motion, the phonons' mean energy is 103 meV, and so the Huang–Rhys factor is 12. That makes the band 0.83 eV wide at half its height in the cold, and 0.85 eV at 300 K. The two states' parabolas cross 3.3 eV up, which is the classical barrier to capture without light. Any error in HSE06's gap passes into these energies. Stiff modes rule the phonons' mean energy, so the Huang–Rhys factor is a lower bound. This isn't the light of a transition within V's own d or f shells, which wasn't calculated. This hybrid's light, as it's calculated here, wasn't checked against measurement.", "Where V has a partly filled d or f shell, its levels are less sure, since its starting structures and spins come from semilocal functionals, and a hybrid too can misplace such a shell.", "HSE06 often makes so wide a gap too narrow, by a few tenths of an eV or, in the widest, by over 2 eV, so levels may lie further from one edge or both than is given, and one just inside the true gap may be missed."], "on DD-RSH-CAM": ["Our DFT code then relaxed the perfect cell and eleven of the defect's structures in DD-RSH-CAM, on the same lattice. The perfect cell's atoms hardly moved. The valence-band top and the gap of 11.66 eV are DD-RSH-CAM's by our DFT code for the crystal's own cell, whose atoms were relaxed likewise, but on a k-mesh and with its symmetry kept. That narrowed the gap by 0.01 eV. DD-RSH-CAM's share of exact exchange falls from 100% at short range to 34% at long range, which is the inverse of the crystal's electronic permittivity, and is half way between at 0.3 Å.", "At each structure's end our DFT code searched for a lower electronic state, with the net spin free. The atoms were held in that search, so it can miss a state that is lower only once they have moved. For the states that count it found none more than 0.03 eV lower.", "With r²SCAN, VASP also relaxed the states that are stable or nearly so in a larger supercell, of 224 atoms whose images lie 12.5 Å apart, and corrected them likewise. That changed their energies by −0.18 eV at +3, −0.13 eV at +2, −0.07 eV at +1, −0.08 eV at 0, −0.18 eV at −1, −0.23 eV at −2 and −0.54 eV at −3. DD-RSH-CAM wasn't run in that cell, and its energies at those charges are given the same changes. A still larger cell might move a level by up to as much again, either way. Any other charge takes the change of the nearest one that was repeated.", "As the Fermi level rises through the gap, the defect's charge goes from +3 to +2, then +1, then 0, then −1, then −2, then −3, then −4. (+3/+2) lies 1.18 eV above the valence-band top and 10.48 eV below the conduction-band bottom. (+2/+1) lies 2.63 eV above the valence-band top and 9.04 eV below the conduction-band bottom. (+1/0) lies 6.49 eV above the valence-band top and 5.17 eV below the conduction-band bottom. (0/−1) lies 9.26 eV above the valence-band top and 2.40 eV below the conduction-band bottom. (−1/−2) lies 10.56 eV above the valence-band top and 1.11 eV below the conduction-band bottom. (−2/−3) lies 10.75 eV above the valence-band top and 0.91 eV below the conduction-band bottom. (−3/−4) lies 11.64 eV above the valence-band top and 0.03 eV below the conduction-band bottom.", "Counting from the valence-band top, the study from r²SCAN's energies, in HSE06's gap of 9.6 eV, has (+3/+2) at 1.09 eV; (+2/+1) at 2.29 eV; (+1/0) at 5.40 eV; (0/−1) at 7.54 eV; (−1/−2) at 8.75 eV; (−2/−3) at 9.34 eV. That puts (+3/+2) 8.47 eV, (+2/+1) 7.28 eV, (+1/0) 4.16 eV, (0/−1) 2.02 eV, (−1/−2) 0.81 eV and (−2/−3) 0.23 eV below HSE06's conduction-band bottom.", "At a charge of +3, it has 4 O at 1.68 Å, where Be had 4 O at 1.64 Å. At a charge of +2, with one unpaired electron and 90% of the atoms' spin on one V, it has 4 O at 1.73 to 1.83 Å, where Be had 4 O at 1.64 Å. At a charge of +1, with two unpaired electrons and 89% of the atoms' spin on one V, it has 4 O at 1.84 to 1.92 Å, where Be had 4 O at 1.64 Å. At a charge of 0, with three unpaired electrons and 85% of the atoms' spin on one V, it has 4 O at 1.93 to 2.01 Å, where Be had 4 O at 1.64 Å. At a charge of −1, with four unpaired electrons and 78% of the atoms' spin on one V, it has 4 O at 2.00 to 2.04 Å, where Be had 4 O at 1.64 Å.", "At a charge of −5 it can rearrange, but the best such structure that was found misses being stable by 0.53 eV where it comes nearest: it has 4 O at 2.05 to 2.15 Å and 7 Be at 2.20 to 2.31 Å, where Be had 4 O at 1.64 Å.", "The defect's own relaxation in DD-RSH-CAM gained 0.19 eV at +3, 0.07 eV at +2, 0.03 eV at +1, 0.01 eV at 0, 0.01 eV at −1, 0.15 eV at −2, 0.13 eV at −3, 0.14 eV at −4 and 0.09 eV at −5.", "At a charge of 0 the defect can capture a hole from the valence-band top, which frees 6.49 eV. The atoms then move, by 1.1 amu^½ Å in mass-weighted distance, and give 1.37 eV to phonons, so the emission peaks at 5.12 eV. Of that relaxation, 0.44 eV is the correction for the cell's size, mostly for the ions' polarisation beyond it. The motion and its forces are only those within the cell. By the forces that set off that motion, the phonons' mean energy is 103 meV, and so the Huang–Rhys factor is 13. That makes the band 0.88 eV wide at half its height in the cold, and 0.90 eV at 300 K. The two states' parabolas cross 4.8 eV up, which is the classical barrier to capture without light. Any error in DD-RSH-CAM's gap passes into these energies. Stiff modes rule the phonons' mean energy, so the Huang–Rhys factor is a lower bound. This isn't the light of a transition within V's own d or f shells, which wasn't calculated. This hybrid's light, as it's calculated here, wasn't checked against measurement.", "Where V has a partly filled d or f shell, its levels are less sure, since its starting structures and spins come from semilocal functionals, and a hybrid too can misplace such a shell. That near the conduction-band bottom, and at so high a charge, (−3/−4) may not lie in the gap at all, given the error of the correction for the cell's size.", "The charge −2 is stable by only 0.09 eV, which is within this method's error, so it may not be stable at all. In our tests on oxides of Zn, Cd or main-group metals, DD-RSH-CAM's gap was usually wider than the measured one, in nine of them by 0.7 eV on average. So this gap may be too wide, and levels may lie nearer one edge or both than is given."]}, "run_times": ["HSE06 single point, with a search for lower states, in our DFT code, 2 runs (104 atoms): 123 to 412 s each on 8 vCPUs (AMD EPYC).", "HSE06 relaxation, with a search for lower states, in our DFT code, 10 runs (104 atoms): 61 to 1,126 s each on 8 vCPUs (AMD EPYC, Intel Xeon).", "HSE06 band edges of the host in our DFT code, 2 runs (4 atoms): 5 to 6 s each on 16 vCPUs (AMD EPYC).", "HSE06 relaxation of the host's own cell in our DFT code (4 atoms): 7 s on 8 vCPUs (AMD EPYC).", "DD-RSH-CAM single point, with a search for lower states, in our DFT code, 2 runs (104 atoms): 230 to 1,001 s each on 8 vCPUs (AMD EPYC, Intel Xeon).", "DD-RSH-CAM relaxation, with a search for lower states, in our DFT code, 12 runs (104 atoms): 119 to 2,621 s each on 8 vCPUs (AMD EPYC, Intel Xeon).", "DD-RSH-CAM band edges of the host in our DFT code (4 atoms): 6 s on 16 vCPUs (AMD EPYC).", "DD-RSH-CAM relaxation of the host's own cell in our DFT code (4 atoms): 14 s on 8 vCPUs (AMD EPYC).", "DD-RSH-CAM band edges of the host in our DFT code (4 atoms): 28 s on 8 vCPUs (Intel Xeon).", "HSE06 single point of a reference in our DFT code, 2 runs (1 to 2 atoms): 10 to 21 s each on 8 vCPUs (AMD EPYC).", "r²SCAN single point, with a search for lower states, in our DFT code, 8 runs (104 atoms): 65 to 238 s each on 8 vCPUs (AMD EPYC, Intel Xeon).", "r²SCAN single point of a reference in our DFT code, 2 runs (1 to 2 atoms): 3 s each on 8 vCPUs (AMD EPYC).", "G₀W₀ of the host in our DFT code (4 atoms): 12 s on 16 vCPUs (Intel Xeon).", "G₀W₀ of a doped supercell in our DFT code (104 atoms): 76 s on 16 vCPUs (AMD EPYC)."]}